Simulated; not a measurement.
{"formula": "Li6Eu2P5", "space_group": "I4/mmm", "property": "Bader charges", "method": {"name": "r²SCAN, with Bader's analysis of the density", "program": "our DFT code", "known_error": "In our tests on over 100 crystals, our DFT code's and VASP's mean charges of an element differed by 0.01 e in the median, and by about 0.3 e at most, in perchlorates, where our DFT code's match a calculation with all the electrons."}, "notes": ["Sites are numbered by element in the order of the structure's list, and are given only where an element's atoms differ by 0.05 e or more.", "A Bader charge is not an oxidation state: in a salt it's usually smaller, and in an alloy it also counts how the atoms share the space.", "Our own script averages the atoms' charges, and gives any maximum of the density on a bond between two like atoms of a non-metal or metalloid to those atoms.", "Electrons between the atoms, as in an electride, count as an atom's unless the density has a maximum there.", "The remaining notes are on the crystal's structure and ground state.", "r²SCAN puts Eu's filled 4f levels too high, which narrows the gap of a compound of divalent Eu or closes it, and its volume can be 5% too small. It also binds trivalent Eu too weakly, by about 0.6 eV for each Eu atom beyond its usual error, in our test against measurement.", "r²SCAN can choose the wrong magnetic order in a metal."], "caution": "The crystal's structure or ground state is in some doubt; see the notes after the results.", "structure": {"cell": {"a": 4.134, "c": 26.373}, "sites": [["Li", "4d", 0, 0.5, 0.25], ["Li", "8g", 0, 0.5, 0.0489], ["Eu", "4e", 0, 0, 0.1446], ["P", "2a", 0, 0, 0], ["P", "4e", 0, 0, 0.3057], ["P", "4e", 0, 0, 0.3899]], "relaxed_in": "r²SCAN", "starting_structure": "a guess, made by putting other elements into another crystal's structure, and relaxing or resizing it with learned potentials"}, "values": {"mean_charges_e": {"Li": 0.85, "Eu": 1.44, "P": -1.6}, "charges_of_unlike_sites_e": {"P1": -2.3, "P2": -1.49, "P3": -1.36}, "mean_basin_volumes_Å3": {"Li": 3.5, "Eu": 20.1, "P": 32.9}}, "ground_state": {"method": "r²SCAN", "program": "our DFT code", "energy_above_hull_meV_per_atom": 0, "magnetic_order": "ferromagnetic", "kind_of_order_is_decided_in_this_method": false}, "notes_on_the_results": {"notes": ["The remaining notes are on the crystal's structure and ground state.", "The magnetic order is undecided, since the lowest states are too close to rank with confidence."]}, "run_times": {"this_property": ["Our DFT code, r²SCAN single point with Bader charges (13 atoms, 400 k-points, spin-polarised): 28 s on 16 vCPUs (Intel Xeon)."]}}